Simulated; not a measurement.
{"title": "A matched pair for the selective deposition of Mo: MoCl₅, with no inhibitor, on H-terminated Si and on SiO₂", "precursor": "MoCl₅ [molybdenum pentachloride]", "co-reactant": "H₂ [hydrogen]", "series": ["Selective deposition: MoCl₅ [molybdenum pentachloride], with no inhibitor, on two surfaces. The first is each member in turn, and the second is amorphous SiO₂ with 4.1 OH per nm²", "Selective deposition: each precursor, with no inhibitor, on two surfaces. The first is Si(100)-(2×1), with one H on each dimer atom, and the second is amorphous SiO₂ with 4.1 OH per nm²"], "method": "Plane-wave PAW DFT, on periodic slabs. Learned potentials quenched any glass and proposed the poses and paths, and r²SCAN+rVV10 refined the lowest, so it gives the structures, bond lengths and charges. The other functionals' energies are single points on those structures, with hybrids only where the slab has a gap. A lower pose or path may exist, and only a few sorts of first reaction were searched.", "known_errors": "Such calculations failed our test of whether they predict a measured selectivity. A kinetic rule, which we fixed beforehand, turned their energies into a call of growth on one surface, on the other, or with no selectivity. It was right for 22 of 50 published cases (44%), where always saying “no selectivity” is right for 25. Of the 25 selective cases it got 6 and had 3 backwards, and it called 9 of the other 25 selective. Where all the functionals agreed it was right for 19 of 38. On 24 further cases it got 11, as does that same guess. This tests the slabs, the energies and that rule together, and says nothing of any one energy's accuracy. The simpler comparisons of rates that are given here weren't tested themselves, and neither they nor the methods' agreement should be read as a forecast of whether or where a film grows. Each surface is one small, ideal patch, which is taken to stay as it is. A rate is that of the most reactive site that was found, however scarce, so a face with few such sites can seem as reactive as one with many. Steps, grain boundaries, dirt, later reactions, the precursor's decomposition in the gas and the growth of nuclei are left out, so a ratio of first steps' rates isn't a film's selectivity. This method's transition states missed our check against measurements: r²SCAN+rVV10 put 18 of 19, mostly of small molecules on silicon and metals, lower against the gas than experiments do, and was off by 0.38 eV on average (76% of their mean size, or 3.7 decades in a rate at 250 °C), and rev-vdW-DF2 by 0.30 eV (59%). A second check judged r²SCAN+rVV10's mean errors by pass marks that we fixed beforehand. Its measurements are mostly of small molecules, and its desorptions mostly of weakly bound ones, near 200 K. The 55 free-energy barriers to desorption from metals were 22% off, mostly too high, which passes, but is no better than guessing one value for all (rev-vdW-DF2 was 30% off, mostly too low, and misses). Without Au and Ag r²SCAN+rVV10's error is 32%, which would miss. The 31 on bare oxides and graphite were 18% off, which passes (rev-vdW-DF2 was 29% off, and misses). The 20 prefactors of desorption were 1.5 decades off, mostly too high, which only just passes, but is no better than guessing one value for all. The 16 free-energy barriers to a first reaction on metals were 26% off, mostly too low, which misses (rev-vdW-DF2 was 26% off, mostly too low, and misses). The 14 free-energy barriers to a layer's decomposition on metals were 51% off, mostly too high, which misses, and is no better than guessing one value for all (rev-vdW-DF2 was 50% off, and misses). The worst was four times too high, in a perfect layer that left its fragments no free site, and 3 more layers gave no value. The 10 chances that a precursor reacts at a collision were 4.2 decades off, too high in 8, which misses, and is no better than guessing one value for all (rev-vdW-DF2 was 4.0 decades off, too high in 8, and misses). About half of those references are our estimates from the dose that saturates a face, whereas the calculation is for its best site. The 12 chances that H₂ or CH₄ reacts at a collision with a metal were 1.6 decades off, too high in 12, which passes (rev-vdW-DF2 was 1.0 decades off, too high in 10, and passes). The 43 full layers' densities were 27% off, which misses. On metals the outcome was right for 42 of 43 molecules that react on heating, and 18 of 27 that leave whole, which misses. Another 5 of its slowest cases hadn't ended. No rate was checked for a precursor of Mo, Ru or Hf, on a native oxide, or for any precursor on a layer. Our H-terminated Si(100) is taken to keep all its H, but a dimer's loss of H₂ costs only 2.2 eV on average in r²SCAN+rVV10. So a hot face has some bare dimers, whose reactions are left out, and can outweigh those that are given. The SiO₂ slab isn't in its lowest form. The values here count from the slab as it was prepared, unless they say otherwise.", "definitions": "Energies are electronic ones, in eV, with no zero-point term. A binding energy, a top and a reaction energy count from the surface and the molecule apart, and are negative where they lie lower. A reaction's top is its highest saddle, or what stands in for one, and its products may lie higher still. Its barrier is that top above the whole molecule's bound state, as it's given. No barrier was searched between that state and the gas or a path's start, so the desorption barrier is taken as the binding's size. A reaction's values are those of the site where its path was followed, and its product may lie lower at another. A table of the fastest reaction's rates takes each method's own fastest at each temperature. A star marks what is bound to the surface, and ·H a molecule or ligand that has taken up a hydrogen.", "rates": {"about": "Rates are by transition-state theory, from each named method's energies on r²SCAN+rVV10's structures, with a value for each temperature. The spread is the range of the methods' logarithms. rev-vdW-DF2 and optB88-vdW are close kin, so their agreement shows little. Gases are ideal, with their translation, rigid rotation, symmetry number and spin. Calculated vibrations are r²SCAN+rVV10's harmonic ones, of the whole molecule and of the surface's light atoms that it engages. A small imaginary one counts as real, and any under 50 cm⁻¹ is raised to that. Estimated vibrations come from a rule of ours, which turns a gas's rigid motions into soft vibrations and is fitted to calculated ones, so their prefactors are only typical ones. On 919 calculated states, most of them outside that fit, it misses the free energy's thermal part by 12% on average (about 13-fold in a rate at 280 °C), and by far more with bulky ligands, so it's shifted to match a like calculated state where there is one. Where H₂ meets a precursor's fragment, the estimate for a top or an added product is instead the median of the like calculated ones, which misses those by 7% on average. Every site is taken to cover 0.2 nm², to match the calculated one, to ignore its neighbours and to trap each molecule that strikes it while it's empty. Desorption follows from that by detailed balance. “At once” marks a constant over kT/h, about 10¹³ s⁻¹, where this theory fails and no spread is given. A reaction's rate is how fast an unreacted site is converted for good, if that were its only reaction. A product can fall back until its by-product leaves, or until a further step uses it up, which is assumed to take a second. Only the time that a site spends unreacted is counted, so a rate can exceed that step's. The rate includes the wait for a molecule, so it can't exceed the collisions, and methods that all reach that limit may still differ on the barrier. Tunnelling, other conformers and a weakly bound molecule's free gliding are left out, so the spread isn't the whole error. These are single steps on an ideal face, and not rates of growth.", "celsius": [250, 400, 550], "pressures_Pa": {"precursor": 10, "co-reactant": 100}}, "surfaces": {"H-terminated Si": {"is": "Si(100)-(2×1), with one H on each dimer atom", "note": "This is the flat monohydride, whereas a wafer that was last cleaned in HF is rougher and richer in H.", "slab's_band_edges_from_the_vacuum_eV": {"r²SCAN+rVV10": {"highest_filled": -5.24, "lowest_empty": -3.56}, "HSE06-D3(BJ)": {"highest_filled": -5.49, "lowest_empty": -3.37}}}, "SiO₂": {"is": "amorphous SiO₂ with 4.1 OH per nm²", "note": "This is one patch of 1.5 nm² of one glass, whose sites differ from each other and from other patches'. It has strained small rings, and hollows about 5 Å deep.", "slab's_band_edges_from_the_vacuum_eV": {"r²SCAN+rVV10": {"highest_filled": -8.15, "lowest_empty": -1.93}, "HSE06-D3(BJ)": {"highest_filled": -9.09, "lowest_empty": -1.75}}}}, "precursor_on_the_clean_surfaces": {"H-terminated Si": {"cell": "1.18 nm², 80 atoms before the gas, 2×2 k-points and 510 eV", "doubts": ["Some of these results are doubtful; see the notes after them."], "whole_molecule": {"held_by": "1 bond between its Mo and the face's H", "shortest_distances_Å": {"its Mo to the face's H": 1.95}, "its_most_stretched_bond": "Mo–Cl, by 4%", "binding_energy_eV": {"r²SCAN+rVV10": -0.74, "rev-vdW-DF2": -0.72, "optB88-vdW": -0.89, "HSE06-D3(BJ)": -1.0, "spread": "0.28 eV (38%)"}, "vibrations": "calculated", "desorption": {"log10_prefactor_per_second_at_400_C": 16.2, "log10_rate_constant_per_second": {"r²SCAN+rVV10": [10.4, 11.7, 12.5], "rev-vdW-DF2": [10.6, 11.9, 12.6], "optB88-vdW": [8.9, 10.6, 11.6], "HSE06-D3(BJ)": [7.9, 9.8, 10.9], "spread": [2.7, 2.1, 1.7]}}}, "fastest_reaction_by_r²SCAN+rVV10_at_400_C": {"equation": "Si–H* + MoCl₅ → Si–MoCl₄* + HCl", "sort": "exchange of its Cl with the face's Si–H", "lengths_at_its_top_Å": {"Si–H, parting": 1.83, "H–Cl, forming": 1.58, "Mo–Si, forming": 2.86}, "barrier_eV": {"r²SCAN+rVV10": 0.76, "rev-vdW-DF2": 0.74, "optB88-vdW": 0.84, "HSE06-D3(BJ)": 0.67, "spread": "0.17 eV (22%)"}, "top_eV": {"r²SCAN+rVV10": 0.02, "rev-vdW-DF2": 0.02, "optB88-vdW": -0.05, "HSE06-D3(BJ)": -0.33, "spread": "0.35 eV"}, "reaction_energy_with_the_by_product_in_the_gas_eV": {"r²SCAN+rVV10": -0.27, "rev-vdW-DF2": -0.27, "optB88-vdW": -0.35, "HSE06-D3(BJ)": -0.71, "spread": "0.44 eV (163%)"}, "desorption_barrier_of_the_by_product_eV": {"r²SCAN+rVV10": 0.2, "rev-vdW-DF2": 0.15, "optB88-vdW": 0.19, "HSE06-D3(BJ)": 0.28, "spread": "0.13 eV (65%)"}, "vibrations": "calculated and estimated", "log10_prefactor_per_second_at_400_C": 12.4}, "log10_rate_of_the_fastest_reaction_per_site_per_second": {"r²SCAN+rVV10": [-0.7, -0.6, -0.4], "rev-vdW-DF2": [-0.5, -0.5, -0.4], "optB88-vdW": [0.6, 0.4, 0.3], "HSE06-D3(BJ)": [2.6, 2.0, 1.7], "spread": [3.3, 2.6, 2.1]}, "other_reactions": [{"equation": "Si–H* + MoCl₅ → Si–Cl* + MoHCl₄", "r²SCAN+rVV10": {"top_eV": -0.04, "reaction_energy_with_the_by_product_in_the_gas_eV": -0.17}}, {"equation": "MoCl₅ → MoCl₅*, with new covalent bonds", "doubts": ["Some of these results are doubtful; see the notes after them."], "r²SCAN+rVV10": {"top_eV": 0.04, "reaction_energy_eV": -0.41}, "notes_on_the_results": {"doubts": ["At 400 °C its product mostly falls back.", "The total spin changes on its way, and that crossing wasn't calculated."]}}, {"equation": "MoCl₅ → MoCl₄* + Cl*, opening one of the face's Si–Si bonds", "r²SCAN+rVV10": {"top_eV": 0.37, "reaction_energy_eV": -0.68}, "notes_on_the_results": {"doubts": ["At 400 °C its product mostly falls back.", "A path with a saddle 0.10 eV lower was passed over, for its poorer product or its other stages."]}}], "notes_on_the_results": {"doubts": ["D3's coefficients for Mo switch near these structures, by a step of about 0.09 eV for each such atom, so HSE06-D3(BJ)'s values are less sure."]}}, "SiO₂": {"cell": "1.45 nm², 101 atoms before the gas, 1×1 k-points and 540 eV", "whole_molecule": {"held_by": "1 bond between its Mo and the face's O and 1 hydrogen bond between its Cl and the face's H", "shortest_distances_Å": {"its Mo to the face's O": 2.28, "its Cl to the face's H": 2.11}, "bader_charge_of_the_bound_molecule_e": -0.04, "binding_energy_eV": {"r²SCAN+rVV10": -1.08, "rev-vdW-DF2": -0.9, "optB88-vdW": -1.18, "HSE06-D3(BJ)": -1.15, "spread": "0.28 eV (26%)"}, "vibrations": "calculated", "desorption": {"log10_prefactor_per_second_at_400_C": 17.6, "log10_rate_constant_per_second": {"r²SCAN+rVV10": [8.3, 10.4, 11.7], "rev-vdW-DF2": [10.0, 11.7, 12.8], "optB88-vdW": [7.4, 9.7, 11.1], "HSE06-D3(BJ)": [7.6, 9.9, 11.3], "spread": [2.6, 2.0, 1.7]}}}, "fastest_reaction_by_r²SCAN+rVV10_at_400_C": {"equation": "O–H* + MoCl₅ → O–MoCl₄* + HCl", "doubts": ["Some of these results are doubtful; see the notes after them."], "sort": "exchange of its Cl with the face's O–H", "lengths_at_its_top_Å": {"O–H, parting": 1.83, "H–Cl, forming": 1.31, "Mo–O, forming": 1.96}, "barrier_eV": {"r²SCAN+rVV10": 0.66, "rev-vdW-DF2": 0.6, "optB88-vdW": 0.56, "HSE06-D3(BJ)": 0.64, "spread": "0.10 eV (15%)"}, "top_eV": {"r²SCAN+rVV10": -0.41, "rev-vdW-DF2": -0.31, "optB88-vdW": -0.62, "HSE06-D3(BJ)": -0.51, "spread": "0.31 eV (76%)"}, "reaction_energy_with_the_by_product_in_the_gas_eV": {"r²SCAN+rVV10": -0.2, "rev-vdW-DF2": -0.15, "optB88-vdW": -0.4, "HSE06-D3(BJ)": -0.35, "spread": "0.25 eV (125%)"}, "the_same_with_the_product_settled_to_a_lower_form_which_the_rates_do_not_use_eV": {"r²SCAN+rVV10": -0.67, "rev-vdW-DF2": -0.5, "optB88-vdW": -0.65, "HSE06-D3(BJ)": -0.72, "spread": "0.22 eV (33%)"}, "desorption_barrier_of_the_by_product_eV": {"r²SCAN+rVV10": 0.34, "rev-vdW-DF2": 0.31, "optB88-vdW": 0.4, "HSE06-D3(BJ)": 0.37, "spread": "0.09 eV (26%)"}, "vibrations": "calculated", "log10_prefactor_per_second_at_400_C": 13.3, "notes_on_the_results": {"doubts": ["Another proposed path, which might be lower, came to nothing in DFT."]}}, "log10_rate_of_the_fastest_reaction_per_site_per_second": {"r²SCAN+rVV10": [3.1, 2.3, 1.8], "rev-vdW-DF2": [2.2, 1.6, 1.2], "optB88-vdW": [4.1, 3.7, 3.1], "HSE06-D3(BJ)": [3.8, 3.0, 2.4], "spread": [1.9, 2.1, 1.9]}, "other_reactions": [{"equation": "MoCl₅ → MoCl₄* + Cl*", "no_result": "DFT followed it, but its top, its product or its rate was unsound, so its values are left out. As calculated it wasn't clearly faster than those that are given, though it might be."}]}}, "co_reactant_on_the_clean_surface": {"H-terminated Si": {"cell": "1.18 nm², 80 atoms before the gas, 2×2 k-points and 510 eV", "whole_molecule": {"held_by": "no bond or hydrogen bond, going by distances", "shortest_distances_Å": {"its H to the face's H": 2.64}, "binding_energy_eV": {"r²SCAN+rVV10": -0.04, "rev-vdW-DF2": -0.05, "optB88-vdW": -0.07, "HSE06-D3(BJ)": -0.08, "ωB97M-V": -0.08, "spread": "0.04 eV"}, "vibrations": "calculated", "desorption": {"log10_prefactor_per_second_at_400_C": 12.2, "log10_rate_constant_per_second": {"r²SCAN+rVV10": [12.9, 12.7, 12.6], "rev-vdW-DF2": [12.8, 12.6, 12.5], "optB88-vdW": [12.6, 12.5, 12.4], "HSE06-D3(BJ)": [12.5, 12.4, 12.4], "ωB97M-V": [12.5, 12.4, 12.4], "spread": [0.4, 0.3, 0.2]}}}, "fastest_reaction_by_r²SCAN+rVV10_at_400_C": {"equation": "H₂ → H* + H*, opening one of the face's Si–Si bonds", "sort": "scission of its H–H bond", "lengths_at_its_top_Å": {"H–H, parting": 0.88, "Si–Si, parting": 3.15, "H–Si, forming": 1.79}, "barrier_eV": {"r²SCAN+rVV10": 2.54, "rev-vdW-DF2": 2.47, "optB88-vdW": 2.51, "HSE06-D3(BJ)": 2.5, "ωB97M-V": 2.72, "spread": "0.25 eV (10%)"}, "top_eV": {"r²SCAN+rVV10": 2.5, "rev-vdW-DF2": 2.42, "optB88-vdW": 2.44, "HSE06-D3(BJ)": 2.42, "ωB97M-V": 2.64, "spread": "0.22 eV (9%)"}, "reaction_energy_eV": {"r²SCAN+rVV10": -0.21, "rev-vdW-DF2": -0.17, "optB88-vdW": -0.25, "HSE06-D3(BJ)": -0.23, "ωB97M-V": -0.33, "spread": "0.16 eV (76%)"}, "vibrations": "calculated", "log10_prefactor_per_second_at_400_C": 10.5}, "log10_rate_of_the_fastest_reaction_per_site_per_second": {"r²SCAN+rVV10": [-20.1, -14.7, -11.2], "rev-vdW-DF2": [-19.3, -14.0, -10.7], "optB88-vdW": [-19.5, -14.2, -10.9], "HSE06-D3(BJ)": [-19.3, -14.0, -10.7], "ωB97M-V": [-21.5, -15.7, -12.1], "spread": [2.2, 1.7, 1.4]}}}, "co_reactant_on_what_the_precursor_leaves_at_250_C": {"H-terminated Si": {"the_fragment": "It's the product of Si–H* + MoCl₅ → Si–MoCl₄* + HCl. The fragment is taken as given. By r²SCAN+rVV10 at 250 °C and 10 Pa it forms at 10^-0.7 s⁻¹ for each site. An atom that is called the face's may be the fragment's.", "cell": "1.18 nm², 84 atoms before the gas, 2×2 k-points and 510 eV", "whole_molecule": {"held_by": "no bond or hydrogen bond, going by distances", "shortest_distances_Å": {"its H to the face's Mo": 3.62}, "binding_energy_eV": {"r²SCAN+rVV10": -0.03, "rev-vdW-DF2": -0.03, "optB88-vdW": -0.05, "HSE06-D3(BJ)": -0.04, "spread": "0.02 eV"}, "vibrations": "calculated", "desorption": {"log10_prefactor_per_second_at_400_C": 11.5, "log10_rate_constant_per_second": {"r²SCAN+rVV10": [12.3, 12.1, 12.0], "rev-vdW-DF2": [12.3, 12.1, 12.0], "optB88-vdW": [12.1, 12.0, 11.9], "HSE06-D3(BJ)": [12.2, 12.1, 11.9], "spread": [0.2, 0.1, 0.1]}}}, "fastest_reaction_by_r²SCAN+rVV10_at_400_C": {"equation": "MoCl₄* + H₂ → MoHCl₃* + HCl", "sort": "transfer of its hydrogen to the fragment's Cl", "lengths_at_its_top_Å": {"H–H, parting": 1.1, "H–Cl, forming": 1.46, "Mo–H, forming": 1.74}, "barrier_eV": {"r²SCAN+rVV10": 0.82, "rev-vdW-DF2": 0.89, "optB88-vdW": 0.95, "HSE06-D3(BJ)": 0.75, "spread": "0.20 eV (24%)"}, "reaction_energy_with_the_by_product_in_the_gas_eV": {"r²SCAN+rVV10": 0.95, "rev-vdW-DF2": 0.99, "optB88-vdW": 1.05, "HSE06-D3(BJ)": 0.76, "spread": "0.29 eV (31%)"}, "desorption_barrier_of_the_by_product_eV": {"r²SCAN+rVV10": 0.22, "rev-vdW-DF2": 0.2, "optB88-vdW": 0.25, "HSE06-D3(BJ)": 0.22, "spread": "0.05 eV (23%)"}, "vibrations": "calculated", "log10_prefactor_per_second_at_400_C": 9.1}, "log10_rate_of_the_fastest_reaction_per_site_per_second": {"r²SCAN+rVV10": [-4.2, -2.5, -1.4], "rev-vdW-DF2": [-4.9, -3.0, -1.8], "optB88-vdW": [-5.3, -3.4, -2.1], "HSE06-D3(BJ)": [-3.4, -1.9, -0.9], "spread": [1.9, 1.5, 1.2]}}}, "comparison": {"about": "These are calculated steps on ideal slabs, and no forecast of whether or where a film grows, even where the methods agree. A rule that we built on such steps called 22 of 50 published cases of selective deposition rightly (44%), where always saying “no selectivity” gets 25. What follows comes from the same states as the rates above. The precursor's uptake is how often an empty site gains it for at least a second. Where the bound molecule stays that long, every collision is assumed to count, less any that a calculated saddle before that state turns back. Otherwise it's the collisions times the chance of its likeliest reaction that leaves its central atom there. It has a range where a product can fall back or carry that atom off, or where the whole molecule, if it ignored its neighbours, would fill most sites but leaves within a second, as the further step that uses that state up takes a second or no time. Where r²SCAN+rVV10 has a by-product leave within that second, its calculated exit is the further step, and gives no range.", "log10_of_the_precursor's_uptake_on_H-terminated Si_over_that_on_SiO₂": {"r²SCAN+rVV10": [-3.8, -2.9, -2.3], "rev-vdW-DF2": [-2.9, -2.1, -1.6], "optB88-vdW": [-4.1, -3.7, -3.0], "HSE06-D3(BJ)": [-1.2, -1.0, -0.7], "spread": [2.9, 2.7, 2.3]}, "at_400_C": "By r²SCAN+rVV10, on H-terminated Si the precursor is taken up by reacting (Si–H* + MoCl₅ → Si–MoCl₄* + HCl), at about 10^-1 s⁻¹. On H-terminated Si every H is taken to stay, but some may leave as H₂ at this temperature, and the uptake at the freed atoms, which is left out, could be far faster and so overturn any lead of the other face's. On H-terminated Si the precursor also reacts and leaves again (Si–H* + MoCl₅ → Si–Cl* + MoHCl₄), at about 10^-1 s⁻¹, which doesn't deposit its central atom but changes the face. On SiO₂ the precursor is taken up by reacting (O–H* + MoCl₅ → O–MoCl₄* + HCl), at about 10^2 s⁻¹. On SiO₂ that reaction may have an easier way than the one that is given, so the rate may be too low. Its calculated uptake is at least tenfold faster on SiO₂ by all 4 methods. It's over 1 s⁻¹ on both by optB88-vdW and HSE06-D3(BJ)."}, "run_times": {"about": "Measured hours of all the calculations that this pair draws on, most of which other records share. A card is a GPU.", "programs": ["dft", "dft", "PET-MAD-S 1.6.0", "simple-dftd3 1.7"], "r²SCAN+rVV10": {"core_hours": 523.59}, "rev-vdW-DF2": {"core_hours": 22.11}, "optB88-vdW": {"core_hours": 17.94}, "HSE06-D3(BJ)": {"core_hours": 26.39, "card_hours": 0.18}, "ωB97M-V": {"core_hours": 2.62, "card_hours": 0.05}, "searches, and other runs": {"core_hours": 126.72, "card_hours": 0.14}}}